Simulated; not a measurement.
{"formula": "SiAs", "space_group": "C2/m", "property": "Seebeck coefficient against doping and temperature", "of": {"carriers": "holes"}, "method": {"name": "Boltzmann equation at a constant relaxation time, on HSE06's bands with spin–orbit coupling, as our own script fitted them to its levels and r²SCAN's", "program": "The DFT code and BoltzTraP2 26.3.1", "known_error": "In our only tests with gaps over 1 eV in r²SCAN, on three oxides and TiCoSb, whose gaps reach 2.2 eV, it fell short of all 14 measured coefficients, typically by a third. Our checks add no k-points between the lines that a note describes, so a value can occasionally be off by several times what they show, above all where many bands cross near an edge, as in a supercell."}, "notes": ["Each mass is that of one parabolic band with as many holes and the same conductivity or Seebeck coefficient.", "While one sign of carrier conducts, the coefficient depends on how the relaxation time changes with energy, and not on its length. The second set of values has scattering in proportion to the density of states, which in doped crystals missed measurements by more, nearly always falling short, and sometimes had the wrong sign.", "The highest power factor is sought among the dopings of 10¹⁷ to 10²¹ per cm³ that give the coefficient the carriers' own sign, and leave the Fermi level within 0.5 eV of the gap.", "Doping only moves the Fermi level in the static crystal's bands, which is crude at 10²¹ per cm³. Phonon drag and polarons are left out, and whether the crystal can be so doped or so heated isn't calculated.", "The remaining notes are on the crystal's structure and ground state.", "The gap in r²SCAN+rVV10 is typically 20 to 30% too narrow, by our tests."], "caution": "Some of these results are doubtful; see the notes after them.", "values": {"net_doping_per_cm3": [1e+18, 1e+19, 1e+20, 1e+21], "seebeck_coefficient_microvolt_per_K": {"300 K": [548, 349, 148, 15], "600 K": [596, 397, 196, 35], "900 K": [624, 426, 227, 56]}, "seebeck_coefficient_with_scattering_by_density_of_states_microvolt_per_K": {"300 K": [557, 359, 159, 3], "600 K": [603, 404, 202, 7], "900 K": [625, 426, 224, 18]}, "seebeck_coefficient_by_axis_microvolt_per_K": {"best conducting": {"300 K": [549, 350, 147, 13], "600 K": [593, 394, 192, 31], "900 K": [620, 421, 221, 50]}, "second": {"300 K": [547, 349, 156, 20], "600 K": [607, 408, 209, 43], "900 K": [639, 441, 242, 65]}, "third": {"300 K": [525, 326, 128, null], "600 K": [573, 374, 174, null], "900 K": [596, 404, 205, 112]}}, "conductivity_over_relaxation_time_1e18_per_ohm_m_s": {"300 K": [0.043, 0.43, 4.3, 37], "600 K": [0.043, 0.43, 4.3, 37], "900 K": [0.043, 0.43, 4.3, 37]}, "conductivity_over_relaxation_time_by_axis_1e18_per_ohm_m_s": {"best conducting": {"300 K": [0.093, 0.93, 9.6, 71], "600 K": [0.093, 0.94, 9.3, 71], "900 K": [0.091, 0.91, 9.0, 70]}, "second": {"300 K": [0.031, 0.31, 3.2, 40], "600 K": [0.033, 0.33, 3.4, 39], "900 K": [0.035, 0.35, 3.6, 39]}, "third": {"300 K": [0.0034, 0.034, 0.31, null], "600 K": [0.0029, 0.028, 0.27, null], "900 K": [0.0025, 0.025, 0.24, 1.5]}}, "undoped_seebeck_coefficient_microvolt_per_K": {"900 K": -225}, "undoped_seebeck_coefficient_with_scattering_by_density_of_states_microvolt_per_K": {"900 K": 92}, "undoped_seebeck_coefficient_by_axis_microvolt_per_K": {"best conducting": {"900 K": 264}, "second": {"900 K": -461}, "third": {"900 K": -878}}, "undoped_conductivity_over_relaxation_time_1e18_per_ohm_m_s": {"900 K": 0.0012}, "undoped_conductivity_over_relaxation_time_by_axis_1e18_per_ohm_m_s": {"best conducting": {"900 K": 0.0015}, "second": {"900 K": 0.0013}, "third": {"900 K": 0.00068}}, "undoped_carriers_of_each_sign_per_cm3": {"900 K": 1.1e+16}, "fermi_level_below_the_valence_band_top_eV": {"300 K": [-0.11, -0.05, 0.03, 0.39], "600 K": [-0.25, -0.13, 0.0, 0.39], "900 K": [-0.41, -0.23, -0.04, 0.37]}, "conductivity_mass_in_electron_masses": {"300 K": [0.66, 0.66, 0.65, 0.75], "600 K": [0.65, 0.65, 0.65, 0.76], "900 K": [0.66, 0.66, 0.66, 0.77]}, "seebeck_mass_in_electron_masses": {"300 K": [1.5, 1.5, 1.3, 0.51], "600 K": [1.1, 1.1, 1.0, 0.59], "900 K": [0.92, 0.92, 0.86, 0.63]}, "highest_power_factor_over_relaxation_time_1e10_W_per_m_K2_s": {"300 K": 9.8, "600 K": 17, "900 K": 23}, "doping_at_that_power_factor_per_cm3": {"300 K": 8e+19, "600 K": 1e+20, "900 K": 2e+20}, "seebeck_coefficient_at_that_power_factor_microvolt_per_K": {"300 K": 172, "600 K": 176, "900 K": 176}, "gap_of_these_bands_eV": 1.52}, "structure": {"cell": {"a": 16.235, "b": 3.67, "c": 9.63, "beta": 107.04}, "sites": [["Si", "4i", 0.0665, 0, 0.0901], ["Si", "4i", 0.2629, 0, 0.7063], ["Si", "4i", 0.368, 0, 0.5853], ["As", "4i", 0.0383, 0, 0.322], ["As", "4i", 0.3342, 0, 0.3282], ["As", "4i", 0.3496, 0, 0.9524]], "relaxed_in": "r²SCAN+rVV10", "starting_structure": "a calculated one from the Open Quantum Materials Database"}, "ground_state": {"method": "r²SCAN+rVV10", "program": "dft", "energy_above_hull_meV_per_atom": 0, "magnetic_order": "none"}, "notes_on_the_results": {"notes": ["The bands are r²SCAN's, corrected by a fit to HSE06's own levels at 36 k-points. Near the edges the fit misses a point that is left out of it by about 7 meV, on average.", "The bands have a gap of 1.52 eV, against a gap of 1.20 eV in r²SCAN with spin–orbit coupling.", "Within 0.3 eV of their top, the valence bands have maxima at a point near k = (1, 0.06, 0) (2 valleys). Here k is in the reciprocal axes of the conventional cell. Valleys with a barrier of under 15 meV between them count as one. Where two bands cross, the interpolation can make the crossing look like a valley.", "The sums count the calculated bands' states within 1.2 eV of the band edges, with BoltzTraP2's limit on the Fermi function's argument (fd._FD_XMAX) set to 60. For the second set, our script finds the mean squared velocity at each energy in bins of 0.005 meV, on up to eight randomly shifted k-meshes.", "BoltzTraP2 interpolated the bands from 1,060 k-points that symmetry leaves distinct, and misses further points near the edges by about 1 meV. The crystal's lattice planes lie up to 9.2 Å apart, so each k-point near a band edge was put on a line of 12 across the zone, at right angles to those planes. As a check, the sums were repeated with lines of half as many, and with a Fourier series that is smoother from one line to the next, each time with other random shifts. That changes the given tables of Seebeck coefficients and conductivities by 4% or less, with a coefficient's size taken as at least 86 μV/K and at most 500. The values along an axis are null wherever it conducts under 2% as well as the best, since the fit's errors of a few meV can exceed the bands' own dispersion along it.", "The undoped values hang on the gap, and the coefficient above all on the assumption that electrons and holes have the same relaxation time. At 900 K the two sets disagree even in its sign, so the bands alone don't settle it. At 900 K they hold only for a perfect crystal, since a real one's defects can outnumber so few carriers. At 300 and 600 K so few carriers cross the gap that they aren't given.", "The values without an axis are for grains of all orientations side by side. In so low a symmetry the axes are the conductivity's principal ones, which are found anew at each doping and temperature. It can conduct under 5% as well along the third as it does at best, so the coefficient there is of little use."]}, "run_times": {"this_property": ["r²SCAN single point, 2 runs (12 atoms): 6 s (36 k-points) and 26 s (144 k-points) on 4 vCPUs (Intel Xeon).", "r²SCAN single point with band energies, 4 runs (12 atoms, 36 k-points): from 7 s (bands at 15 k-points) to 22 s (bands at 90 k-points) on 4 vCPUs, summing to 50 s.", "r²SCAN+SOC single point with band energies, 14 runs (12 atoms, 36 k-points): from 10 s (bands at 6 k-points) to 96 s (bands at 115 k-points) on 16 vCPUs, summing to 9.5 min.", "Gaussian-process model of a hybrid's correction to the bands, 3 runs: 2 s each on 4 vCPUs (Intel Xeon), summing to 6 s.", "HSE06+SOC single point with band energies, 2 runs (12 atoms, 15 k-points, light settings): 85 s (bands at 12 k-points) and 2.0 min (bands at 18 k-points) on 16 vCPUs (AMD EPYC).", "BoltzTraP2, band interpolation and Boltzmann transport, 3 runs (12 atoms, 10 bands): from 12 s (847 irreducible k-points) to 13 s (1,060 irreducible k-points) on 4 vCPUs (Intel Xeon), summing to 38 s.", "BoltzTraP2, band interpolation and search for valleys (12 atoms, 10 bands, 491 irreducible k-points): 4 s on 4 vCPUs (Intel Xeon).", "Together these used 3.6 vCPU-hours."]}}